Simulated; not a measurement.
{"formula": "CuMnPdO4", "space_group": "Imma", "property": "infrared spectrum", "method": {"name": "PBEsol+U (U = 3.9 eV on Mn), from the harmonic vibrations at Γ and the Born charges", "program": "dft", "known_error": "In our tests of r²SCAN on 200 measured infrared and Raman lines of 41 crystals, half of the frequencies were within 1.6% and nine in ten within 7%, soft ones worst, but no intensity was compared with a measurement; none of those tests was on a magnet or was in PBEsol+U."}, "notes": ["By symmetry, the optical modes are 5Ag + 2B1g + 4B2g + 4B3g, seen in Raman spectra alone; 8B1u + 6B2u + 6B3u, seen in infrared spectra alone; and 4Au, seen in neither.", "Only a few kinds of bond are examined in naming a mode's motion, so it may also stretch others.", "The lines are at their harmonic, transverse frequencies. Stability away from Γ wasn't calculated. Intensities are areas, averaged over directions and for a mole of the formula as it's written. A relative one has the largest as 100, and is null where symmetry forbids the line. Brackets give the direction of the field that is absorbed. Only the main shares of the kinetic energy are given.", "The remaining notes are on the crystal's structure and ground state.", "r²SCAN binds monovalent Cu in oxides too weakly against divalent Cu and the metal, by about 0.1 eV for each Cu atom in our test against measurement. So it makes Cu₂O unstable against CuO and Cu, though the real one is stable.", "In our tests on oxides, the gap in r²SCAN with a U missed measured ones by 0.5 eV on average, and was about as often too wide as too narrow.", "r²SCAN+U can choose the wrong magnetic order, or give one to a crystal that really has none."], "caution": "Some of these results are doubtful; see the notes after them.", "values": {"infrared_active_lines": 20, "strongest_line_cm-1": null}, "structure": {"cell": {"a": 5.798, "b": 6.017, "c": 8.805}, "sites": [["Cu", "4e", 0, 0.25, 0.6392], ["Mn", "4c", 0.25, 0.25, 0.25], ["Pd", "4a", 0, 0, 0], ["O", "8h", 0, 0.0299, 0.2323], ["O", "8i", 0.2368, 0.25, 0.9996]], "relaxed_in": "r²SCAN+U (U = 1.7 eV on Mn)", "starting_structure": "a calculated one from the Alexandria database"}, "ground_state": {"method": "r²SCAN+U", "program": "dft", "energy_above_hull_meV_per_atom": 100, "magnetic_order": "antiferromagnetic"}, "notes_on_the_results": {"notes": ["In r²SCAN+U the gap is under 0.3 eV, so the crystal was relaxed again in PBEsol+U, with a U of 3.9 eV on Mn. These results are for that crystal, and the structure that is given is the one from which it began. The new cell is 0.7% smaller, and its gap on the k-mesh is 0.29 eV. In PBEsol+U the gap is only 0.21 eV, under the 0.3 eV that we ask of an infrared spectrum. So the spectrum's numbers are only as calculated, and none but the number of lines counts as a value.", "The second strongest line, at 495 cm⁻¹, is 98% as strong as the strongest, so a small error could make them change places.", "The Born charges, as means over directions and each element's atoms, are 0.49 for Cu, 2.89 for Mn, 2.14 for Pd and −1.38 for O. A line's dipole needn't follow from the mean Born charges, since their principal values run from 0.12 to 0.92 for Cu, from 1.48 to 5.57 for Mn, from 1.11 to 3.93 for Pd and from −2.48 to 0.01 for O."]}, "run_times": {"this_property": ["PBEsol+U single point, 4 runs (14 atoms, spin-polarised): from 10 s to 14 s (both of those: 72 k-points) on 4 vCPUs (Intel Xeon), summing to 47 s.", "PBEsol+U single point, 2 runs (14 atoms, spin-polarised): 13 s (384 k-points) and 13 s (245 k-points) on 16 vCPUs (AMD EPYC).", "PBEsol+U search for the lowest filling of the orbitals, 2 runs (14 atoms, 16 k-points, spin-polarised, light settings): 10 to 13 s each on 4 vCPUs (Intel Xeon).", "PBEsol+U relaxation (14 atoms, 5×5×5 k-mesh, spin-polarised, 6 steps): 17 s on 16 vCPUs (Intel Xeon).", "PBEsol+U single point with band energies, 3 runs (14 atoms, 245 k-points, spin-polarised): from 11 s (bands at 48 k-points) to 61 s (bands at 242 k-points) on 16 vCPUs, summing to 87 s.", "PBEsol+U DFPT Γ-point phonons, permittivity and Born charges with their ground state (14 atoms, 245 k-points, further k-points of its own for the field's response, spin-polarised): 2.4 min on 16 vCPUs (AMD EPYC).", "Together these used 78 vCPU-minutes."]}}